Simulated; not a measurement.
{"material": "amorphous SiO₂/largely crystalline HfO₂ with an oxide layer of 75% Sr and 25% Sc", "family": "dipole layers between amorphous silica and largely crystalline hafnia", "design": {"dopant": "Sc", "codopant": "Sr", "share": 75}, "added_cations_1e14_per_cm2": {"Sc": 1.81, "Sr": 5.44}, "method": "Learned potentials made this structure. NEP89 quenched the two films, and PET-MAD relaxed them, and then, with every mass set to 25 u, melted the middle of the stack at 5000 K, held it at 3200 K for 4.5 ps, cooled it to 1400 K in 9 ps and then to 100 K, and relaxed it. r²SCAN at 500 eV (PAW, Γ point, dipole correction) then relaxed it for up to 12 steps, towards 0.12 eV/Å. Atoms tagged 0 stayed where the potentials put them, and those tagged 2 moved as one body. The undoped stacks' and crystalline oxides' values were calculated beforehand in the DFT code, with the same PAW files. A threshold shift is the vacuum step of a blank, which is the same stack with a layer of HfO₂, less this stack's.", "check_against_measurements": "This method missed its check: for six elements, differences between mean shifts were 0.32 V off, where 0.25 was allowed and predicting no change gives 0.44. That supports a large change's direction, and not its size. The other quantities are unchecked. Measured with Sc alone, in other stacks: −0.05 V for a whole film of its oxide, with fixed charge taken out (Adachi et al., ECS Transactions 11(4), 157, 2007). Measured with Sr alone, in other stacks: the most negative of five caps of unknown dose (Kirsch et al., Applied Physics Letters, 2008), whose shifts were 0.25 to 0.6 V in size (Sivasubramani et al., VLSI Symposium 2007).", "limits": "There is no silicon channel, gate metal or fixed charge, and the layer was put at the interface by hand. The potentials have no explicit long-range electrostatics. PET-MAD's energies favour large dipoles more than r²SCAN's do, so it probably exaggerates differences between layers. The slab's free faces can set its gap. The melt's height is fixed by an assumed volume for each oxide, which the added thickness mostly repeats.", "note": "This is one small glass. Its step scatters from glass to glass by 0.6 to 1.2 V, depending on the layer, so only the mean of many is a prediction. A state's shares are as the DFT code divides it among the atoms, and another division would give other shares.", "zero_of_the_shifts": "The blank only adds HfO₂ to HfO₂, which should shift nothing, yet its vacuum step lies 0.26 ± 0.05 V from that of the stack with no layer, for an unknown cause. So the zero of these shifts is unsure by about that much, and those from the blank were mostly more negative than the measured ones.", "threshold_shift_of_all_cells_V": {"mean": -0.955, "standard_error": 0.077, "cells": 127, "mean_from_the_stack_with_no_layer": -0.691}, "r2SCAN": {"vacuum_step_hafnia_less_silica_eV": -0.03, "slab_gap_eV": 3.972, "highest_filled_state_shares": {"Si": 0.0, "O": 0.95, "Hf": 0.05, "Sr": 0.0, "Sc": 0.0}, "lowest_empty_state_shares": {"Si": 0.19, "O": 0.67, "Hf": 0.01, "Sr": 0.12, "Sc": 0.02}, "threshold_shift_V": -1.218, "largest_force_left_eV_per_angstrom": 0.125, "dopants": {"Sc": {"effective_coordination_number": 4.36, "oxygen_bond_angstrom": 2.03, "share_of_its_oxygens_on_Si": 0.12, "share_of_its_oxygens_on_Hf": 0.75}, "Sr": {"effective_coordination_number": 5.4, "oxygen_bond_angstrom": 2.526, "share_of_its_oxygens_on_Si": 0.37, "share_of_its_oxygens_on_Hf": 0.63}}, "Si_O_Si_bridges": 46, "oxygens_on_one_Si": 5, "O_O_bonds": 0}, "structure_from_the_learned_potentials": {"cell_angstrom": [10.5, 10.5, 29.0], "elements": "Si O O O O O O Si O Si O O Si O Si Si O O O O O O O Si O Si Si Si O Si O O Si O Si O O O Si Si O O O O O O Si Si O O O O O O Si Si O O O O O Si Si O O O O Si O Si O Si Hf O O Hf O O Hf Hf Hf O O Hf O O Hf O O O O O O Hf Hf O O Hf O O O O O O O O Hf O O Hf O O Hf Hf O O Hf O O O O O O Hf O Hf O O O Hf O O O Hf Hf Hf Hf O O O O O Hf Hf Sr O O Sc O O O O Sr Sr O Sr Sr Sr Sc O O", "tags": "11101010101011101001100101010110001111101001011000011100110100110100000121111222111222112121221211121112111222122122121122212111121221212121222211111111111111111", "positions_angstrom": [[6.484, 6.103, 13.058], [2.902, 10.189, 11.057], [9.788, 3.125, 11.445], [4.388, 4.452, 6.101], [0.597, 9.032, 11.691], [7.135, 4.186, 6.034], [1.657, 1.901, 11.708], [8.097, 5.47, 6.41], [7.095, 2.318, 12.163], [2.338, 1.19, 5.846], [6.284, 1.22, 9.88], [5.652, 2.505, 7.479], [5.659, 7.202, 9.594], [7.044, 6.418, 9.919], [8.158, 3.577, 11.955], [0.326, 8.301, 8.471], [8.442, 9.333, 11.658], [5.387, 7.601, 8.079], [7.51, 8.94, 7.012], [6.275, 10.33, 12.263], [2.628, 5.13, 11.915], [2.685, 3.723, 7.814], [7.8, 0.941, 7.603], [0.266, 2.046, 10.744], [9.202, 10.196, 5.457], [6.047, 1.285, 11.5], [0.176, 9.542, 5.788], [9.322, 2.932, 15.112], [9.549, 5.746, 5.709], [3.099, 1.285, 11.127], [9.17, 1.331, 15.305], [5.148, 8.707, 5.817], [6.307, 1.23, 8.25], [0.181, 9.492, 7.402], [2.051, 8.815, 10.959], [4.931, 6.132, 12.514], [9.624, 8.569, 9.53], [4.317, 6.411, 10.038], [7.39, 5.008, 9.174], [5.132, 10.328, 6.073], [7.501, 5.065, 12.372], [1.743, 5.409, 5.873], [5.978, 4.854, 8.315], [0.499, 3.137, 15.214], [0.517, 6.892, 7.68], [3.353, 1.874, 9.64], [3.638, 6.254, 11.493], [0.481, 6.482, 6.106], [0.49, 7.967, 5.321], [2.345, 2.781, 5.388], [3.814, 0.568, 5.528], [5.929, 8.569, 10.457], [1.691, 8.453, 9.41], [8.897, 3.48, 13.616], [2.765, 4.144, 6.243], [6.256, 7.944, 6.748], [7.789, 3.884, 10.242], [2.899, 7.713, 11.783], [8.501, 5.274, 7.985], [4.485, 1.654, 11.892], [6.557, 0.323, 5.41], [7.849, 10.387, 6.341], [6.862, 8.9, 11.717], [10.033, 0.61, 10.554], [1.267, 0.123, 5.216], [0.852, 2.567, 9.341], [5.297, 0.058, 7.699], [2.272, 2.344, 8.559], [1.971, 1.234, 7.429], [5.749, 4.013, 6.925], [7.004, 6.656, 6.13], [9.8, 9.524, 10.835], [9.933, 2.244, 23.349], [4.468, 7.348, 16.763], [8.573, 7.264, 16.412], [0.793, 5.709, 19.496], [0.42, 0.479, 18.139], [3.535, 3.993, 23.775], [2.093, 7.492, 22.254], [4.684, 5.741, 23.342], [1.718, 4.233, 16.582], [6.826, 8.751, 17.843], [6.766, 0.469, 20.015], [9.932, 5.744, 23.357], [5.933, 5.742, 21.757], [5.975, 0.491, 23.723], [2.925, 0.55, 18.109], [1.68, 4.0, 20.172], [8.784, 7.495, 23.784], [0.091, 7.49, 18.148], [8.787, 0.5, 23.784], [9.308, 2.432, 19.265], [8.785, 3.992, 23.779], [4.682, 9.239, 23.347], [0.619, 9.289, 19.372], [0.683, 9.237, 21.772], [3.553, 0.241, 16.171], [8.528, 4.054, 18.325], [10.449, 9.025, 15.111], [0.726, 3.995, 23.722], [4.675, 7.308, 19.728], [7.227, 4.075, 20.164], [1.819, 7.514, 20.07], [3.211, 9.24, 21.96], [8.629, 3.801, 16.286], [1.182, 5.867, 15.301], [3.254, 7.538, 18.349], [8.462, 2.245, 21.96], [0.727, 0.494, 23.722], [7.348, 7.494, 22.25], [6.089, 8.506, 15.108], [3.535, 7.492, 23.774], [9.934, 9.243, 23.359], [5.859, 5.638, 19.695], [8.462, 9.246, 21.973], [3.207, 5.742, 21.958], [0.75, 2.346, 19.359], [0.69, 2.243, 21.766], [4.695, 4.13, 19.467], [1.944, 0.524, 20.057], [0.681, 5.747, 21.77], [3.214, 2.241, 21.965], [5.976, 3.999, 23.722], [5.84, 2.455, 19.634], [3.536, 0.49, 23.778], [5.976, 9.11, 19.68], [2.276, 5.795, 17.969], [2.048, 2.391, 17.67], [9.256, 5.748, 19.392], [7.35, 0.495, 22.256], [9.154, 9.224, 19.296], [8.46, 5.745, 21.969], [5.975, 7.488, 23.718], [8.537, 7.456, 18.502], [7.346, 3.995, 22.25], [5.266, 9.621, 16.486], [4.682, 2.242, 23.354], [3.433, 4.108, 15.669], [5.936, 2.248, 21.772], [7.202, 7.483, 20.155], [0.726, 7.494, 23.732], [5.936, 9.238, 21.765], [2.097, 3.992, 22.249], [2.099, 0.491, 22.251], [8.126, 9.773, 14.534], [2.059, 9.088, 17.856], [0.192, 4.187, 18.089], [6.574, 6.903, 16.215], [6.267, 5.758, 14.62], [4.406, 9.534, 18.509], [6.988, 7.653, 12.748], [4.538, 1.6, 18.454], [3.636, 6.272, 14.715], [0.804, 4.391, 13.139], [6.513, 0.522, 16.108], [0.99, 0.562, 15.592], [5.291, 2.626, 16.23], [8.359, 0.641, 17.864], [0.056, 7.405, 16.062], [6.954, 2.724, 18.018], [6.995, 5.779, 17.995]]}, "structure_after_r2SCAN": {"cell_angstrom": [10.5, 10.5, 29.0], "elements": "Si O O O O O O Si O Si O O Si O Si Si O O O O O O O Si O Si Si Si O Si O O Si O Si O O O Si Si O O O O O O Si Si O O O O O O Si Si O O O O O Si Si O O O O Si O Si O Si Hf O O Hf O O Hf Hf Hf O O Hf O O Hf O O O O O O Hf Hf O O Hf O O O O O O O O Hf O O Hf O O Hf Hf O O Hf O O O O O O Hf O Hf O O O Hf O O O Hf Hf Hf Hf O O O O O Hf Hf Sr O O Sc O O O O Sr Sr O Sr Sr Sr Sc O O", "tags": "11101010101011101001100101010110001111101001011000011100110100110100000121111222111222112121221211121112111222122122121122212111121221212121222211111111111111111", "positions_angstrom": [[6.116, 6.112, 13.051], [2.943, 10.132, 11.079], [9.746, 3.054, 11.506], [4.388, 4.452, 6.101], [0.552, 9.024, 11.673], [7.135, 4.186, 6.034], [1.642, 1.798, 11.691], [8.097, 5.47, 6.41], [7.132, 2.307, 12.164], [2.338, 1.19, 5.846], [6.3, 1.282, 9.867], [5.652, 2.505, 7.479], [5.67, 7.293, 9.605], [7.066, 6.508, 9.87], [8.021, 3.702, 11.935], [0.326, 8.301, 8.471], [8.403, 9.241, 11.673], [5.387, 7.601, 8.079], [7.51, 8.94, 7.012], [6.28, 10.382, 12.219], [2.404, 5.054, 11.389], [2.685, 3.723, 7.814], [7.8, 0.941, 7.603], [0.242, 2.033, 10.772], [9.202, 10.196, 5.457], [6.037, 1.329, 11.48], [0.176, 9.542, 5.788], [9.174, 3.643, 14.956], [9.549, 5.746, 5.709], [3.086, 1.249, 11.113], [8.963, 2.065, 15.16], [5.148, 8.707, 5.817], [6.307, 1.23, 8.25], [0.181, 9.492, 7.402], [2.002, 8.823, 10.952], [4.531, 6.078, 12.621], [9.614, 8.55, 9.52], [4.36, 6.499, 10.081], [7.38, 5.084, 9.163], [5.132, 10.328, 6.073], [6.848, 4.918, 12.291], [1.743, 5.409, 5.873], [5.978, 4.854, 8.315], [0.325, 3.86, 14.999], [0.517, 6.892, 7.68], [3.349, 1.821, 9.618], [3.468, 6.189, 11.382], [0.481, 6.482, 6.106], [0.49, 7.967, 5.321], [2.345, 2.781, 5.388], [3.814, 0.568, 5.528], [5.942, 8.705, 10.362], [1.686, 8.475, 9.393], [8.788, 4.11, 13.404], [2.765, 4.144, 6.243], [6.256, 7.944, 6.748], [7.871, 4.03, 10.264], [2.724, 7.639, 11.784], [8.501, 5.274, 7.985], [4.474, 1.668, 11.861], [6.557, 0.323, 5.41], [7.849, 10.387, 6.341], [6.799, 8.918, 11.705], [9.978, 0.592, 10.544], [1.267, 0.123, 5.216], [0.851, 2.541, 9.354], [5.297, 0.058, 7.699], [2.272, 2.344, 8.559], [1.971, 1.234, 7.429], [5.749, 4.013, 6.925], [7.004, 6.656, 6.13], [9.747, 9.515, 10.835], [9.636, 3.119, 23.055], [4.227, 8.184, 16.53], [8.282, 8.092, 16.091], [0.517, 6.575, 19.21], [0.077, 1.342, 17.892], [3.238, 4.868, 23.482], [1.796, 8.367, 21.96], [4.387, 6.616, 23.048], [1.496, 5.038, 16.358], [6.573, 9.616, 17.539], [6.487, 1.337, 19.722], [9.635, 6.618, 23.063], [5.636, 6.617, 21.463], [5.678, 1.366, 23.429], [2.72, 1.424, 17.833], [1.411, 4.871, 19.878], [8.487, 8.37, 23.49], [-0.191, 8.348, 17.823], [8.49, 1.375, 23.49], [9.034, 3.303, 19.02], [8.488, 4.867, 23.485], [4.385, 10.114, 23.053], [0.333, 10.168, 19.081], [0.386, 10.112, 21.478], [3.296, 1.016, 15.888], [8.275, 4.908, 18.072], [10.24, 9.762, 14.803], [0.43, 4.87, 23.428], [4.396, 8.18, 19.46], [6.951, 4.95, 19.864], [1.538, 8.383, 19.769], [2.914, 10.115, 21.666], [8.44, 4.585, 16.022], [0.908, 6.604, 14.982], [2.971, 8.426, 18.094], [8.166, 3.12, 21.666], [0.43, 1.369, 23.428], [7.052, 8.369, 21.956], [5.806, 9.216, 14.787], [3.238, 8.367, 23.48], [9.637, 10.118, 23.065], [5.566, 6.507, 19.411], [8.165, 10.121, 21.679], [2.91, 6.617, 21.664], [0.476, 3.193, 19.113], [0.393, 3.118, 21.472], [4.427, 4.987, 19.168], [1.688, 1.396, 19.757], [0.384, 6.622, 21.476], [2.917, 3.116, 21.671], [5.679, 4.874, 23.428], [5.579, 3.324, 19.336], [3.239, 1.365, 23.484], [5.717, 9.969, 19.389], [2.001, 6.683, 17.656], [1.798, 3.228, 17.434], [8.991, 6.621, 19.114], [7.053, 1.37, 21.962], [8.873, 10.054, 19.02], [8.164, 6.62, 21.675], [5.678, 8.363, 23.424], [8.262, 8.311, 18.2], [7.05, 4.87, 21.956], [5.02, 10.408, 16.176], [4.385, 3.117, 23.06], [3.187, 4.947, 15.429], [5.639, 3.123, 21.478], [6.927, 8.34, 19.853], [0.429, 8.369, 23.438], [5.639, 10.113, 21.471], [1.8, 4.866, 21.955], [1.802, 1.366, 21.957], [7.91, 10.54, 14.342], [1.788, 9.977, 17.581], [-0.072, 5.043, 17.82], [6.31, 7.631, 15.926], [6.01, 6.086, 14.656], [4.153, 10.382, 18.217], [6.696, 7.604, 12.622], [4.338, 2.452, 18.107], [3.317, 7.156, 14.545], [0.607, 5.036, 12.885], [6.248, 1.316, 15.757], [0.787, 1.265, 15.367], [5.162, 3.557, 15.867], [8.074, 1.491, 17.616], [-0.23, 8.138, 15.758], [6.709, 3.589, 17.725], [6.736, 6.633, 17.719]]}, "run_times": ["melt and quench of 2 cells with the learned potential PET-MAD, 64 runs (161 atoms): 1,983 to 5,101 s each on 4 vCPUs (AMD EPYC, Intel Xeon).", "r²SCAN relaxation, 127 runs (161 atoms): 94 to 748 s each on 16 vCPUs (AMD EPYC, Intel Xeon).", "HSE06 single point, 4 runs (161 atoms): 388 to 964 s each on 16 vCPUs (AMD EPYC, Intel Xeon)."]}